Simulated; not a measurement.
{"formula": "Cu2Al2TeSe3", "space_group": "C2", "property": "second-order optical susceptibility", "method": {"name": "r²SCAN perturbation theory to third order, for the electrons at low frequency with the ions held", "program": "The DFT code for the response for the crystal's structure, with our own scripts for the figures over directions", "known_error": "In our tests on CdTe, ZnGeP₂, GaAs and ZnO, whose gaps in r²SCAN are under 1.5 eV, the largest entries were 1.2, 1.2, 1.35 and 3.2 times those measured with infrared light (ZnO's by Zu et al., arXiv:2304.14532), and a smaller entry was far rougher."}, "notes": ["The response has local fields but no excitons, and keeps r²SCAN's own gap, which is about 1.4 eV on its k-mesh, though a mesh can miss the band edges.", "d is half of χ⁽²⁾, in Voigt's notation with x along a, y along b and z normal to both. Symmetry, and Kleinman's at low frequency, gives the entries that aren't listed, and all change sign in the inverted crystal.", "A powder's d is Kurtz and Perry's root mean square over orientations, which ignores phase matching. The largest d is a size, without its sign.", "Copper's filled 3d levels lie too high in r²SCAN, which often makes the gap far too narrow, so the electrons' response may be several times too large.", "The values leave out spin–orbit coupling.", "The remaining notes are on the crystal's structure and ground state.", "r²SCAN puts Cu's and Ag's filled d levels too high, so such a compound's gap is typically 0.6 to 1.1 eV too narrow, and can close."], "values": {"powder_d_pm_per_V": 9.19, "largest_d_with_pump_and_harmonic_polarised_alike_pm_per_V": 16.1, "light_polarised_for_that_d": "at θ = 50° from z and φ = 58° from x", "d_pm_per_V": {"d22": -7.81, "d23": -7.8, "d14": -7.4, "d16": -0.59}, "refractive_indices_for_light_polarised": {"at θ = 64° from z and φ = 180° from x": 2.725, "at θ = 26° from z and φ = 0° from x": 2.728, "along b": 2.731}, "miller_ratio_pm_per_V": 0.034}, "structure": {"cell": {"a": 12.59, "b": 5.707, "c": 5.71, "beta": 116.33}, "sites": [["Cu", "4c", 0.1308, 0, 0.8678], ["Al", "4c", 0.1294, 0.5241, 0.3908], ["Te", "2a", 0, 0.2559, 0], ["Se", "2b", 0, 0.7636, 0.5], ["Se", "4c", 0.25, 0.2647, 0.746]], "relaxed_in": "r²SCAN", "starting_structure": "a calculated one from the Open Quantum Materials Database"}, "ground_state": {"method": "r²SCAN", "program": "dft", "energy_above_hull_meV_per_atom": 16, "magnetic_order": "none"}, "notes_on_the_results": {"notes": ["Miller's ratio is the powder's d over the cube of the mean linear susceptibility. The run bounds its own numerical error at 0.01 pm/V in an entry of d, which leaves out the errors of the cutoff and the PAW data.", "The structure was relaxed with older ones."]}, "run_times": {"this_property": ["r²SCAN DFPT Raman tensors and χ⁽²⁾ with their ground state (8 atoms, 4×4×4 k-mesh, further k-points of its own for the field's response): 9.5 min on 16 vCPUs (Intel Xeon)."]}}